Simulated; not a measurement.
{"formula": "Rb2ZnSe2", "space_group": "Ibam", "property": "Bader charges", "method": {"name": "r²SCAN+rVV10, with Bader's analysis of the density", "program": "our DFT code", "known_error": "In our tests on over 100 crystals, our DFT code's and VASP's mean charges of an element differed by 0.01 e in the median, and by about 0.3 e at most, in perchlorates, where our DFT code's match a calculation with all the electrons."}, "notes": ["A Bader charge is not an oxidation state: in a salt it's usually smaller, and in an alloy it also counts how the atoms share the space.", "Our own script averages the atoms' charges, and gives any maximum of the density on a bond between two like atoms of a non-metal or metalloid to those atoms.", "The remaining notes are on the crystal's structure and ground state.", "The gap in r²SCAN+rVV10 is typically 20 to 30% too narrow, by our tests."], "structure": {"cell": {"a": 7.098, "b": 13.625, "c": 6.515}, "sites": [["Rb", "8j", 0.1713, 0.3548, 0], ["Zn", "4a", 0, 0, 0.25], ["Se", "8j", 0.1834, 0.1008, 0]], "relaxed_in": "r²SCAN+rVV10", "starting_structure": "a calculated one, made by putting other elements into a structure from the Materials Project or the Crystallography Open Database and relaxing it with the learned potential PET-OMat"}, "values": {"mean_charges_e": {"Rb": 0.79, "Zn": 0.75, "Se": -1.17}, "mean_basin_volumes_Å3": {"Rb": 29.8, "Zn": 13.8, "Se": 42.0}}, "ground_state": {"method": "r²SCAN+rVV10", "program": "our DFT code", "energy_above_hull_meV_per_atom": 0, "magnetic_order": "none"}, "run_times": {"this_property": ["Our DFT code, r²SCAN+rVV10 single point with Bader charges (10 atoms, 128 k-points): 30 s on 4 vCPUs (Intel Xeon)."]}}